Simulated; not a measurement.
{"formula": "PbZrO3", "space_group": "I4/mcm", "property": "electronic permittivity and Born charges", "method": {"name": "HSE06 perturbation theory, with the ions held, on the structure from r²SCAN", "program": "dft", "known_error": "In our tests of HSE06 on 19 crystals without moments, the electronic permittivity was typically 2% from the measured one, and at worst 35% too low."}, "notes": ["The indices and the reflectance, at normal incidence, hold well below the gap and above the vibrations, and the polarisability is by Clausius and Mossotti's relation. A single permittivity is a mean over directions, and the single index and the reflectance follow from the mean electronic permittivity. The principal indices are listed lowest first, and the birefringence is their spread.", "Tensors have x along a and y in the plane of a and b, and a Born tensor is that of the atom at its site's listed position, with a row for each direction of the field. An element's sites are numbered in the structure's order.", "The values leave out spin–orbit coupling.", "The remaining notes are on the crystal's structure and ground state.", "The gap in r²SCAN is typically 20 to 30% too narrow, by our tests.", "With spin–orbit coupling a gap in r²SCAN is usually too narrow, so it needn't be nearer the real one than the gap without."], "caution": "Some of these results are doubtful; see the notes after them.", "values": {"electronic_permittivity": 5.62, "refractive_index": 2.37, "principal_refractive_indices": [2.355, 2.355, 2.403], "birefringence": 0.048, "reflectance_below_the_gap": 0.165, "electronic_polarisability_Å3_per_formula_unit": 10.2, "electronic_permittivity_tensor": [[5.55, 0, 0], [0, 5.55, 0], [0, 0, 5.78]], "born_charges_e": [{"site": "Pb", "mean": 3.67, "tensor": [[3.37, 0, 0], [0, 3.37, 0], [0, 0, 4.26]]}, {"site": "Zr", "mean": 5.8, "tensor": [[5.79, 0, 0], [0, 5.79, 0], [0, 0, 5.83]]}, {"site": "O1", "mean": -3.19, "tensor": [[-2.44, 0, 0], [0, -2.44, 0], [0, 0, -4.68]]}, {"site": "O2", "mean": -3.14, "tensor": [[-3.36, 1.03, 0], [1.03, -3.36, 0], [0, 0, -2.7]]}]}, "measured": ["Measured on PbZrO3 (Pbam): electronic permittivity 4.8.", "Measured on PbZrO3 (Pbam): refractive index 2.2 (at 589 nm, greatest principal value).", "Measured on PbZrO3 (Pbam): refractive index 2.16 (at 589 nm, least principal value)."], "structure": {"cell": {"a": 5.807, "c": 8.388}, "sites": [["Pb", "4b", 0, 0.5, 0.25], ["Zr", "4c", 0, 0, 0], ["O", "4a", 0, 0, 0.25], ["O", "8h", 0.1956, 0.6956, 0]], "relaxed_in": "r²SCAN", "starting_structure": "a calculated one from the Open Quantum Materials Database"}, "ground_state": {"method": "r²SCAN", "program": "dft", "energy_above_hull_meV_per_atom": 56, "magnetic_order": "none"}, "notes_on_the_results": {"notes": ["The structure's stability wasn't tested in HSE06. In r²SCAN a vibration at Γ is imaginary, at 102i cm⁻¹.", "The remaining notes are on the crystal's structure and ground state.", "Another structure of this formula, a measured one (COD 2003071) in space group Pbam, lies 22 meV per atom below the crystal."]}, "run_times": {"this_property": ["HSE06 single point (10 atoms, 3×3×3 k-mesh): 7 s on 16 vCPUs (AMD EPYC).", "HSE06 DFPT permittivity and Born charges with their ground state (10 atoms, 3×3×3 k-mesh, further k-points of its own for the field's response): 84 s on 16 vCPUs (AMD EPYC).", "Together these used 24 vCPU-minutes."]}}